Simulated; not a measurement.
{"material": "amorphous Ge₀.₅Ti₀.₅O₁.₄₅N₀.₃₆ on Si", "family": "amorphous insulators on silicon, germanium and other cubic channels", "design": {"channel": "Si", "host": "Ti", "guest": "Ge", "share": 0.5, "nitrogen": 0.2}, "what": "one periodic stack of amorphous Ge₀.₅Ti₀.₅O₁.₄₅N₀.₃₆ and Si(001), with two interfaces", "formula": "Ti22Ge22N18O77Si88", "method": "A stack is periodic, with two abrupt interfaces on Si(001), and has no native oxide, interlayer, hydrogen or fixed charge. The insulator has just enough extra anions to take the electrons of the faces' cut bonds. The insulator was melted and quenched between the faces by the learned potential PET-MAD, with every mass set to 25 u, under restraints that keep the channel whole, its back bonds free of anions, the anions apart and the film unpolarised. Then r²SCAN relaxed it for up to about eight steps at one k-point, with the channel's inner planes held, and lined up the two sides by the potentials at their atoms. The insulator's edges are medians over 6 cells of the glass alone, which PET-MAD quenched and r²SCAN relaxed. They are from PBE0 with 1/ε∞ of exact exchange, in one snapshot of PET-MAD's zero-point and 300 K vibrations. The channel's edges are HSE06's at r²SCAN's lattice, with the valence edge raised as spin–orbit coupling raises r²SCAN's. The code is our DFT code, but for the channel's lattice and spin–orbit shift and the glass's ε∞, which are VASP's.", "check_against_measurements": {"summary": "This method failed its check, against internal photoemission from one group on 12 channels and photoemission from seven groups on silicon. Between channels, a change in the insulator's conduction edge over the channel's valence edge was 0.68 eV off (root mean square), where 0.5 was allowed and predicting no change gives 0.70. A change of insulator was 0.69 eV off for electrons, against 0.64, and 0.87 for holes, against 0.92. Without silica, both were about twice as far off as predicting no change. Against internal photoemission, the conduction edges of insulators other than silica lay 0.5 eV too low on silicon, on average, and 0.5 eV too high on germanium. Barriers for holes were 0.7 eV too high on average, and Al₂O₃'s and HfO₂'s on silicon 0.9 to 2.3 eV too high. Nine of the alloy channels weren't compared, SiGe among them. The channel's gap, which the barrier for electrons subtracts, is unchecked, as are the density, the permittivity and the bonds.", "properties": {}}, "caveats": ["The potential feels no long-range field, and it sets where the ions near the interface end up, and so the interface's dipole. Melting eight pairs again in r²SCAN moved their mean barriers by up to 0.7 eV, and the standard errors leave that out.", "A stack has a gap if r²SCAN gives it over 0.3 eV at its one k-point. The others are averaged in, and the mean is unsound if they are the majority.", "By our own rule, a cell is partly crystallised if its cations' strongest Bragg peak is over half a perfect crystal's. Glassy ones have 0.15 to 0.4 of it, and some lie between.", "The hybrid's gaps of these glasses can miss those of real films by about 2 eV either way. Silica's is 9.9 eV against a measured 8.9 (Afanas'ev and Stesmans, 2000)."], "against_photoemission": "This very pair wasn't compared. In the check's TiO₂ on Si, the barrier for holes is 1.13 eV above one group's measured value. Nitrogen moves the valence edge, and this design may miss by another amount.", "this_stack": {"electron_barrier_ev": null, "hole_barrier_ev": null, "r2scan_gap_at_one_k_point_ev": 0.211}, "mean_of_all_stacks": {"electron_barrier_ev": null, "hole_barrier_ev": null, "percent_with_a_gap": 30.0}, "partly_crystallised": false, "strongest_bragg_peak_of_the_cations": 0.211, "mean_atom_of_the_channel_faces": {"bonds_to_insulator_anions": 2.0, "bonds_to_insulator_cations": 0.188, "bonds_along_the_face": 0.0, "share_with_under_four_bonds": 0.0}, "largest_force_left_ev_angstrom": 0.09, "quench_ps": 14.7, "structure_from_learned_potential": {"lattice_angstrom": [[10.88, 0.0, 0.0], [0.0, 10.88, 0.0], [0.0, 0.0, 33.321]], "sites_fractional": [["Si", 0.0178, 0.0324, 0.4062], ["Si", 0.2246, 0.2361, 0.4044], ["Si", 0.0411, 0.5206, 0.4104], ["Si", 0.2203, 0.7523, 0.4136], ["Si", 0.5233, 0.0141, 0.4056], ["Si", 0.7128, 0.2428, 0.4087], ["Si", 0.5189, 0.5328, 0.41], ["Si", 0.7318, 0.736, 0.4108], ["Si", 0.1274, 0.3812, 0.3633], ["Si", 0.3736, 0.1227, 0.3682], ["Si", 0.1212, 0.8823, 0.3675], ["Si", 0.3715, 0.6435, 0.3716], ["Si", 0.6171, 0.3865, 0.3673], ["Si", 0.8688, 0.1389, 0.3689], ["Si", 0.6354, 0.8776, 0.3656], ["Si", 0.8789, 0.6208, 0.3729], ["Si", 0.9981, 0.2542, 0.326], ["Si", 0.2504, 0.0001, 0.3264], ["Si", 0.9973, 0.7489, 0.3288], ["Si", 0.259, 0.5089, 0.3273], ["Si", 0.4978, 0.2517, 0.3274], ["Si", 0.7567, 0.0055, 0.3262], ["Si", 0.5014, 0.7537, 0.3273], ["Si", 0.7539, 0.5027, 0.3281], ["Si", 0.125, 0.125, 0.2857], ["Si", 0.375, 0.375, 0.2857], ["Si", 0.125, 0.625, 0.2857], ["Si", 0.375, 0.875, 0.2857], ["Si", 0.625, 0.125, 0.2857], ["Si", 0.875, 0.375, 0.2857], ["Si", 0.625, 0.625, 0.2857], ["Si", 0.875, 0.875, 0.2857], ["Si", 0.0, 0.0, 0.2449], ["Si", 0.25, 0.25, 0.2449], ["Si", 0.0, 0.5, 0.2449], ["Si", 0.25, 0.75, 0.2449], ["Si", 0.5, 0.0, 0.2449], ["Si", 0.75, 0.25, 0.2449], ["Si", 0.5, 0.5, 0.2449], ["Si", 0.75, 0.75, 0.2449], ["Si", 0.125, 0.375, 0.2041], ["Si", 0.375, 0.125, 0.2041], ["Si", 0.125, 0.875, 0.2041], ["Si", 0.375, 0.625, 0.2041], ["Si", 0.625, 0.375, 0.2041], ["Si", 0.875, 0.125, 0.2041], ["Si", 0.625, 0.875, 0.2041], ["Si", 0.875, 0.625, 0.2041], ["Si", 0.0, 0.25, 0.1633], ["Si", 0.25, 0.0, 0.1633], ["Si", 0.0, 0.75, 0.1633], ["Si", 0.25, 0.5, 0.1633], ["Si", 0.5, 0.25, 0.1633], ["Si", 0.75, 0.0, 0.1633], ["Si", 0.5, 0.75, 0.1633], ["Si", 0.75, 0.5, 0.1633], ["Si", 0.125, 0.125, 0.1224], ["Si", 0.375, 0.375, 0.1224], ["Si", 0.125, 0.625, 0.1224], ["Si", 0.375, 0.875, 0.1224], ["Si", 0.625, 0.125, 0.1224], ["Si", 0.875, 0.375, 0.1224], ["Si", 0.625, 0.625, 0.1224], ["Si", 0.875, 0.875, 0.1224], ["Si", 0.0002, 0.9979, 0.0812], ["Si", 0.2475, 0.2538, 0.0806], ["Si", 0.0006, 0.496, 0.0799], ["Si", 0.2541, 0.7497, 0.0811], ["Si", 0.501, 0.9974, 0.0821], ["Si", 0.7518, 0.2523, 0.0803], ["Si", 0.4996, 0.4976, 0.0799], ["Si", 0.7587, 0.7458, 0.0825], ["Si", 0.1227, 0.3739, 0.0361], ["Si", 0.3735, 0.1231, 0.043], ["Si", 0.1303, 0.8757, 0.0408], ["Si", 0.3762, 0.6253, 0.0383], ["Si", 0.6256, 0.374, 0.0377], ["Si", 0.8825, 0.1289, 0.04], ["Si", 0.6376, 0.8745, 0.044], ["Si", 0.877, 0.6218, 0.0387], ["Si", 0.0192, 0.2259, 0.993], ["Si", 0.2334, 0.0226, 0.0], ["Si", 0.0264, 0.7304, 0.0009], ["Si", 0.2296, 0.5225, 0.9959], ["Si", 0.5114, 0.2244, 0.0006], ["Si", 0.7299, 0.0266, 0.0029], ["Si", 0.5323, 0.7359, 0.0039], ["Si", 0.7303, 0.5216, 0.9963], ["O", 0.5287, 0.6513, 0.837], ["Ge", 0.4103, 0.5302, 0.4964], ["O", 0.7005, 0.0999, 0.7548], ["O", 0.4715, 0.4658, 0.5401], ["N", 0.46, 0.5156, 0.721], ["O", 0.4468, 0.686, 0.4947], ["Ge", 0.3521, 0.5272, 0.7631], ["Ti", 0.5536, 0.927, 0.5719], ["N", 0.8787, 0.7132, 0.7194], ["O", 0.6242, 0.6264, 0.988], ["O", 0.1656, 0.6459, 0.8479], ["O", 0.5461, 0.2744, 0.595], ["O", 0.9069, 0.9107, 0.5303], ["O", 0.9524, 0.1645, 0.5628], ["Ti", 0.0667, 0.4172, 0.7722], ["O", 0.921, 0.5076, 0.6547], ["Ge", 0.1908, 0.7826, 0.6638], ["Ti", 0.845, 0.3614, 0.9168], ["N", 0.7026, 0.2379, 0.9099], ["O", 0.4053, 0.7254, 0.9037], ["O", 0.4932, 0.8298, 0.9687], ["Ge", 0.362, 0.3612, 0.9247], ["Ti", 0.872, 0.0196, 0.5716], ["O", 0.376, 0.8718, 0.8221], ["N", 0.4844, 0.4408, 0.8948], ["O", 0.5086, 0.2291, 0.5142], ["N", 0.3821, 0.2097, 0.6636], ["O", 0.1944, 0.4036, 0.6528], ["O", 0.0723, 0.8631, 0.6937], ["O", 0.1318, 0.1719, 0.6207], ["O", 0.027, 0.9952, 0.7665], ["N", 0.1338, 0.1283, 0.9778], ["O", 0.9336, 0.6297, 0.8862], ["O", 0.9323, 0.2675, 0.9559], ["Ge", 0.2116, 0.0928, 0.9238], ["O", 0.7043, 0.005, 0.5747], ["Ge", 0.8772, 0.5585, 0.7042], ["O", 0.9436, 0.9772, 0.6187], ["O", 0.7733, 0.6738, 0.8265], ["N", 0.6106, 0.113, 0.9836], ["Ti", 0.6335, 0.1815, 0.4797], ["N", 0.1319, 0.6345, 0.4223], ["Ge", 0.1621, 0.3896, 0.4767], ["O", 0.4112, 0.4319, 0.8019], ["Ti", 0.4606, 0.0315, 0.8509], ["O", 0.5954, 0.9338, 0.8126], ["O", 0.4747, 0.4694, 0.452], ["O", 0.1138, 0.2872, 0.513], ["Ge", 0.4415, 0.3106, 0.5557], ["O", 0.7729, 0.8001, 0.453], ["O", 0.8411, 0.0556, 0.8272], ["N", 0.305, 0.7242, 0.6951], ["O", 0.959, 0.456, 0.733], ["O", 0.1089, 0.8921, 0.8358], ["Ti", 0.0925, 0.2645, 0.5659], ["O", 0.4791, 0.0127, 0.6114], ["O", 0.6854, 0.4666, 0.7779], ["Ge", 0.0901, 0.1159, 0.7394], ["Ge", 0.7364, 0.9969, 0.7942], ["Ge", 0.6398, 0.045, 0.7093], ["O", 0.121, 0.664, 0.6332], ["O", 0.1262, 0.628, 0.9851], ["Ge", 0.7642, 0.4091, 0.6376], ["O", 0.2829, 0.4731, 0.9533], ["N", 0.6012, 0.1376, 0.4247], ["Ti", 0.4096, 0.8437, 0.4827], ["Ti", 0.0022, 0.8372, 0.7435], ["O", 0.1232, 0.1326, 0.4181], ["Ge", 0.3815, 0.1447, 0.7143], ["Ge", 0.7361, 0.7905, 0.7311], ["Ti", 0.0807, 0.5041, 0.6308], ["O", 0.0232, 0.115, 0.692], ["N", 0.5495, 0.9971, 0.8994], ["O", 0.251, 0.5069, 0.4978], ["Ge", 0.4195, 0.6239, 0.6789], ["N", 0.876, 0.8857, 0.8839], ["Ti", 0.5242, 0.1573, 0.6332], ["O", 0.2453, 0.0817, 0.7309], ["Ge", 0.5154, 0.6129, 0.8889], ["Ti", 0.9328, 0.9344, 0.9307], ["Ti", 0.0739, 0.0243, 0.6481], ["Ti", 0.8012, 0.7229, 0.8775], ["Ge", 0.6096, 0.3247, 0.8728], ["O", 0.6973, 0.5288, 0.6094], ["N", 0.742, 0.4224, 0.8634], ["O", 0.1088, 0.7505, 0.7716], ["O", 0.0272, 0.4315, 0.4508], ["Ti", 0.5643, 0.6292, 0.6147], ["O", 0.9692, 0.8039, 0.9628], ["O", 0.4908, 0.9246, 0.4434], ["O", 0.7296, 0.0506, 0.4926], ["O", 0.57, 0.6897, 0.665], ["N", 0.6065, 0.715, 0.7535], ["Ti", 0.0381, 0.5274, 0.8583], ["O", 0.0752, 0.2548, 0.7646], ["O", 0.3036, 0.1857, 0.8149], ["Ge", 0.2646, 0.2707, 0.6308], ["O", 0.9944, 0.4015, 0.892], ["O", 0.7101, 0.9078, 0.6954], ["O", 0.8187, 0.8763, 0.7693], ["O", 0.7214, 0.5071, 0.6989], ["O", 0.6602, 0.6744, 0.9041], ["O", 0.4527, 0.2448, 0.7486], ["O", 0.7391, 0.2925, 0.4553], ["O", 0.3503, 0.6778, 0.784], ["O", 0.6515, 0.1485, 0.669], ["O", 0.0622, 0.0252, 0.9068], ["O", 0.6261, 0.6336, 0.421], ["Ti", 0.9934, 0.0008, 0.8488], ["O", 0.0611, 0.1553, 0.8444], ["O", 0.1469, 0.4072, 0.8275], ["Ge", 0.7736, 0.5111, 0.8195], ["O", 0.2036, 0.4835, 0.7508], ["O", 0.7872, 0.4722, 0.9544], ["Ti", 0.8401, 0.9299, 0.4815], ["O", 0.2648, 0.3085, 0.4452], ["N", 0.295, 0.9764, 0.9548], ["O", 0.481, 0.017, 0.7133], ["O", 0.4415, 0.2739, 0.9609], ["O", 0.4201, 0.552, 0.6293], ["N", 0.2888, 0.2823, 0.5764], ["Ti", 0.4178, 0.8868, 0.9235], ["Ge", 0.6152, 0.5521, 0.7385], ["Ge", 0.4347, 0.2723, 0.8001], ["N", 0.5327, 0.2085, 0.8397], ["O", 0.9576, 0.983, 0.4477], ["O", 0.2001, 0.9198, 0.6349], ["O", 0.4545, 0.933, 0.5263], ["N", 0.2531, 0.2491, 0.9022], ["O", 0.7819, 0.0005, 0.9549], ["Ge", 0.6482, 0.0955, 0.9294], ["O", 0.3217, 0.0092, 0.8815], ["O", 0.9402, 0.498, 0.8116], ["Ti", 0.2117, 0.7698, 0.8163], ["Ti", 0.498, 0.7672, 0.8012], ["Ti", 0.1861, 0.256, 0.8476], ["O", 0.2651, 0.8266, 0.4542], ["O", 0.0479, 0.4153, 0.5852], ["O", 0.5651, 0.7661, 0.5817]]}, "structure_after_r2scan": {"lattice_angstrom": [[10.88, 0.0, 0.0], [0.0, 10.88, 0.0], [0.0, 0.0, 33.321]], "sites_fractional": [["Si", 0.0182, 0.028, 0.4065], ["Si", 0.2249, 0.2304, 0.4042], ["Si", 0.0379, 0.513, 0.4099], ["Si", 0.219, 0.7479, 0.4129], ["Si", 0.5226, 0.0061, 0.4073], ["Si", 0.7103, 0.2361, 0.41], ["Si", 0.518, 0.5266, 0.4101], ["Si", 0.7285, 0.7295, 0.4101], ["Si", 0.1272, 0.3751, 0.3627], ["Si", 0.3748, 0.1178, 0.3686], ["Si", 0.1198, 0.88, 0.3666], ["Si", 0.3712, 0.6362, 0.3712], ["Si", 0.6169, 0.3811, 0.3675], ["Si", 0.8673, 0.1345, 0.3696], ["Si", 0.6332, 0.8729, 0.3654], ["Si", 0.877, 0.6185, 0.3718], ["Si", 0.9954, 0.2504, 0.3262], ["Si", 0.2498, 0.999, 0.3265], ["Si", 0.9963, 0.747, 0.3286], ["Si", 0.2561, 0.5061, 0.3274], ["Si", 0.4965, 0.2486, 0.3277], ["Si", 0.7545, 0.0028, 0.3268], ["Si", 0.4988, 0.7507, 0.3273], ["Si", 0.7518, 0.4998, 0.328], ["Si", 0.125, 0.125, 0.2857], ["Si", 0.375, 0.375, 0.2857], ["Si", 0.125, 0.625, 0.2857], ["Si", 0.375, 0.875, 0.2857], ["Si", 0.625, 0.125, 0.2857], ["Si", 0.875, 0.375, 0.2857], ["Si", 0.625, 0.625, 0.2857], ["Si", 0.875, 0.875, 0.2857], ["Si", 0.0, 0.0, 0.2449], ["Si", 0.25, 0.25, 0.2449], ["Si", 0.0, 0.5, 0.2449], ["Si", 0.25, 0.75, 0.2449], ["Si", 0.5, 0.0, 0.2449], ["Si", 0.75, 0.25, 0.2449], ["Si", 0.5, 0.5, 0.2449], ["Si", 0.75, 0.75, 0.2449], ["Si", 0.125, 0.375, 0.2041], ["Si", 0.375, 0.125, 0.2041], ["Si", 0.125, 0.875, 0.2041], ["Si", 0.375, 0.625, 0.2041], ["Si", 0.625, 0.375, 0.2041], ["Si", 0.875, 0.125, 0.2041], ["Si", 0.625, 0.875, 0.2041], ["Si", 0.875, 0.625, 0.2041], ["Si", 0.0, 0.25, 0.1633], ["Si", 0.25, 0.0, 0.1633], ["Si", 0.0, 0.75, 0.1633], ["Si", 0.25, 0.5, 0.1633], ["Si", 0.5, 0.25, 0.1633], ["Si", 0.75, 0.0, 0.1633], ["Si", 0.5, 0.75, 0.1633], ["Si", 0.75, 0.5, 0.1633], ["Si", 0.125, 0.125, 0.1224], ["Si", 0.375, 0.375, 0.1224], ["Si", 0.125, 0.625, 0.1224], ["Si", 0.375, 0.875, 0.1224], ["Si", 0.625, 0.125, 0.1224], ["Si", 0.875, 0.375, 0.1224], ["Si", 0.625, 0.625, 0.1224], ["Si", 0.875, 0.875, 0.1224], ["Si", 0.0023, 0.9965, 0.0818], ["Si", 0.2476, 0.2518, 0.0809], ["Si", 0.0005, 0.4957, 0.0807], ["Si", 0.2541, 0.7484, 0.0814], ["Si", 0.5013, 0.9971, 0.0824], ["Si", 0.7488, 0.2543, 0.081], ["Si", 0.4992, 0.4984, 0.0805], ["Si", 0.7583, 0.7454, 0.0829], ["Si", 0.1215, 0.3727, 0.0371], ["Si", 0.3713, 0.1194, 0.0426], ["Si", 0.1295, 0.8723, 0.0406], ["Si", 0.3758, 0.6239, 0.0388], ["Si", 0.6223, 0.3758, 0.0376], ["Si", 0.8812, 0.1289, 0.0429], ["Si", 0.6354, 0.8717, 0.0445], ["Si", 0.8746, 0.619, 0.0396], ["Si", 0.0114, 0.2278, 0.9963], ["Si", 0.2332, 0.0168, 0.9994], ["Si", 0.0247, 0.7243, 0.0025], ["Si", 0.2289, 0.519, 0.9976], ["Si", 0.5085, 0.2247, 0.0019], ["Si", 0.7319, 0.0255, 0.0066], ["Si", 0.5282, 0.7369, 0.0039], ["Si", 0.7269, 0.5234, 0.9966], ["O", 0.4995, 0.6365, 0.8357], ["Ge", 0.4051, 0.5184, 0.4958], ["O", 0.6853, 0.083, 0.7541], ["O", 0.4647, 0.449, 0.5387], ["N", 0.4439, 0.4854, 0.7172], ["O", 0.4415, 0.6744, 0.4947], ["Ge", 0.3339, 0.4812, 0.7589], ["Ti", 0.538, 0.9158, 0.5723], ["N", 0.8469, 0.7013, 0.7103], ["O", 0.6228, 0.6295, 0.9874], ["O", 0.1433, 0.6295, 0.8438], ["O", 0.5326, 0.2642, 0.5969], ["O", 0.9005, 0.8887, 0.529], ["O", 0.9393, 0.1456, 0.558], ["Ti", 0.0444, 0.3929, 0.7689], ["O", 0.899, 0.4846, 0.6508], ["Ge", 0.1733, 0.7577, 0.6588], ["Ti", 0.8426, 0.3608, 0.9176], ["N", 0.7025, 0.2389, 0.9118], ["O", 0.3967, 0.7181, 0.906], ["O", 0.4787, 0.8311, 0.9708], ["Ge", 0.3548, 0.3522, 0.9259], ["Ti", 0.8574, 0.0023, 0.5679], ["O", 0.3314, 0.8325, 0.8071], ["N", 0.4745, 0.4326, 0.8958], ["O", 0.5081, 0.2116, 0.5157], ["N", 0.3579, 0.1918, 0.6643], ["O", 0.1694, 0.3807, 0.6497], ["O", 0.0531, 0.8424, 0.6861], ["O", 0.1203, 0.1478, 0.6143], ["O", 0.9955, 0.9736, 0.756], ["N", 0.1246, 0.1254, 0.9817], ["O", 0.9146, 0.6092, 0.8844], ["O", 0.9302, 0.2699, 0.9577], ["Ge", 0.1844, 0.1033, 0.9296], ["O", 0.6893, 0.9904, 0.5722], ["Ge", 0.8559, 0.5435, 0.6996], ["O", 0.9281, 0.9572, 0.6143], ["O", 0.7571, 0.6644, 0.8247], ["N", 0.6163, 0.1174, 0.9881], ["Ti", 0.635, 0.1725, 0.4813], ["N", 0.1275, 0.6305, 0.4176], ["Ge", 0.1581, 0.3786, 0.4763], ["O", 0.4032, 0.414, 0.8014], ["Ti", 0.5053, 0.0253, 0.8553], ["O", 0.5883, 0.9278, 0.8151], ["O", 0.4722, 0.4605, 0.4513], ["O", 0.1093, 0.2684, 0.5096], ["Ge", 0.4331, 0.2955, 0.5558], ["O", 0.7722, 0.7933, 0.4516], ["O", 0.8345, 0.0319, 0.8242], ["N", 0.2816, 0.6982, 0.6921], ["O", 0.9552, 0.461, 0.7289], ["O", 0.0795, 0.8739, 0.8299], ["Ti", 0.08, 0.2433, 0.5625], ["O", 0.4645, 0.0015, 0.6117], ["O", 0.6676, 0.4489, 0.7776], ["Ge", 0.064, 0.1014, 0.7351], ["Ge", 0.7271, 0.9758, 0.7915], ["Ge", 0.6141, 0.0319, 0.7101], ["O", 0.1012, 0.6402, 0.6283], ["O", 0.1256, 0.6238, 0.9862], ["Ge", 0.7446, 0.3878, 0.634], ["O", 0.2797, 0.4649, 0.9551], ["N", 0.6024, 0.1285, 0.4257], ["Ti", 0.4033, 0.8323, 0.4829], ["Ti", 0.9743, 0.817, 0.7355], ["O", 0.1226, 0.1291, 0.418], ["Ge", 0.3584, 0.1347, 0.7164], ["Ge", 0.7046, 0.7711, 0.7265], ["Ti", 0.0583, 0.4811, 0.6269], ["O", 0.0241, 0.1003, 0.6847], ["N", 0.5649, 0.9914, 0.9065], ["O", 0.2446, 0.499, 0.4966], ["Ge", 0.4002, 0.6, 0.6773], ["N", 0.8654, 0.872, 0.8863], ["Ti", 0.5041, 0.1464, 0.6346], ["O", 0.2231, 0.0823, 0.7372], ["Ge", 0.4988, 0.6051, 0.8882], ["Ti", 0.9263, 0.9227, 0.9325], ["Ti", 0.0636, 0.9992, 0.6423], ["Ti", 0.7871, 0.7101, 0.8759], ["Ge", 0.6028, 0.3226, 0.875], ["O", 0.681, 0.5144, 0.6083], ["N", 0.7331, 0.4183, 0.8636], ["O", 0.0755, 0.7259, 0.7641], ["O", 0.0247, 0.427, 0.4506], ["Ti", 0.5504, 0.6167, 0.6147], ["O", 0.9626, 0.7921, 0.964], ["O", 0.4892, 0.9141, 0.4442], ["O", 0.7372, 0.0446, 0.4932], ["O", 0.5517, 0.6708, 0.6657], ["N", 0.5819, 0.6896, 0.7509], ["Ti", 0.0205, 0.5125, 0.8548], ["O", 0.0172, 0.2326, 0.7609], ["O", 0.2835, 0.1866, 0.8163], ["Ge", 0.2465, 0.2506, 0.6287], ["O", 0.9908, 0.3822, 0.8891], ["O", 0.6759, 0.894, 0.6934], ["O", 0.7935, 0.8509, 0.7651], ["O", 0.7044, 0.48, 0.6977], ["O", 0.6458, 0.6646, 0.9016], ["O", 0.4413, 0.2263, 0.7507], ["O", 0.7354, 0.2862, 0.4566], ["O", 0.3164, 0.6313, 0.7781], ["O", 0.6282, 0.139, 0.6709], ["O", 0.05, 0.0192, 0.9084], ["O", 0.6234, 0.6281, 0.4214], ["Ti", 0.9786, 0.9846, 0.8499], ["O", 0.0507, 0.138, 0.8439], ["O", 0.1252, 0.3929, 0.8226], ["Ge", 0.7572, 0.5013, 0.8181], ["O", 0.1941, 0.4181, 0.7455], ["O", 0.7849, 0.4744, 0.9547], ["Ti", 0.8418, 0.9201, 0.4803], ["O", 0.2651, 0.3037, 0.4446], ["N", 0.2855, 0.9826, 0.9508], ["O", 0.4554, 0.0047, 0.7142], ["O", 0.4403, 0.2615, 0.9599], ["O", 0.4064, 0.5361, 0.6267], ["N", 0.2795, 0.2662, 0.5749], ["Ti", 0.4127, 0.8854, 0.9219], ["Ge", 0.5968, 0.5262, 0.7366], ["Ge", 0.4237, 0.2546, 0.8027], ["N", 0.5282, 0.2044, 0.8423], ["O", 0.964, 0.9739, 0.4481], ["O", 0.1888, 0.8938, 0.629], ["O", 0.4373, 0.9209, 0.5268], ["N", 0.2409, 0.2424, 0.9031], ["O", 0.7867, 0.0017, 0.9587], ["Ge", 0.6548, 0.0984, 0.9345], ["O", 0.3653, 0.9612, 0.8721], ["O", 0.9211, 0.4835, 0.8084], ["Ti", 0.1792, 0.749, 0.8084], ["Ti", 0.4518, 0.7273, 0.7943], ["Ti", 0.1658, 0.2488, 0.8485], ["O", 0.2585, 0.819, 0.4543], ["O", 0.0307, 0.3926, 0.581], ["O", 0.5503, 0.7557, 0.5826]]}, "definitions": "The barrier for holes is the channel's valence edge less the insulator's, and that for electrons is the insulator's conduction edge less the channel's. By our own rule, the glass's valence edge passes over one filled level for every 20 anions, which in oxides usually puts it 0.2 to 0.7 eV under the highest, and with nitrogen can put it further. Its conduction edge passes over up to as many empty levels that are spread over fewer than ten atoms.", "notes_on_the_results": {"why_null": "Most of this design's stacks have no gap, so charge can cross their interfaces and pin the line-up. The mean barriers are left null, as are those of each stack with no gap."}, "run_times": ["r²SCAN and HSE06 on the channel's crystal in our DFT code (8 atoms): 26 s on 16 vCPUs (Intel Xeon).", "melt, quench and vibrations of the glass with PET-MAD, 6 runs (113 atoms): 2,530 to 3,246 s each on 4 vCPUs (AMD EPYC).", "r²SCAN relaxation of the glass in our DFT code, 6 runs (113 atoms): 341 to 822 s each on 16 vCPUs (AMD EPYC, Intel Xeon).", "levels of the glass in our DFT code, once with HSE06 and twice with dielectric-dependent PBE0, 6 runs (113 atoms): 403 to 1,390 s each on 16 vCPUs (AMD EPYC, Intel Xeon).", "melt and quench of the insulator on the channel with PET-MAD, 10 runs (227 atoms): 1,005 to 5,344 s each on 16 vCPUs (AMD EPYC).", "r²SCAN relaxation of the stack in our DFT code, 10 runs (227 atoms): 140 to 290 s each on 16 vCPUs (AMD EPYC, Intel Xeon)."]}